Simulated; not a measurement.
{"formula": "LiCr3Cl8", "space_group": "R-3m", "property": "Bader charges", "method": {"name": "r²SCAN+U+rVV10 (U = 1 eV on Cr), with Bader's analysis of the density", "program": "our DFT code", "known_error": "In our tests on over 100 crystals, our DFT code's and VASP's mean charges of an element differed by 0.01 e in the median, and by about 0.3 e at most, in perchlorates, where our DFT code's match a calculation with all the electrons."}, "notes": ["A Bader charge is not an oxidation state: in a salt it's usually smaller, and in an alloy it also counts how the atoms share the space.", "Our own script averages the atoms' charges, and gives any maximum of the density on a bond between two like atoms of a non-metal or metalloid to those atoms.", "Electrons between the atoms, as in an electride, count as an atom's unless the density has a maximum there.", "The remaining notes are on the crystal's structure and ground state.", "r²SCAN+U+rVV10 can choose the wrong magnetic order, or give one to a crystal that really has none."], "caution": "The crystal's structure or ground state is in some doubt; see the notes after the results.", "values": {"mean_charges_e": {"Li": 0.91, "Cr": 1.49, "Cl": -0.67}, "mean_basin_volumes_Å3": {"Li": 3.5, "Cr": 10.3, "Cl": 27.5}}, "structure": {"cell": {"a": 7.146, "c": 17.271}, "sites": [["Li", "3a", 0, 0, 0], ["Cr", "9e", 0.5, 0, 0], ["Cl", "6c", 0, 0, 0.2462], ["Cl", "18h", 0.1596, 0.8404, 0.591]], "relaxed_in": "r²SCAN+U+rVV10 (U = 1 eV on Cr)", "starting_structure": "a calculated one from the Alexandria database"}, "ground_state": {"method": "r²SCAN+U+rVV10", "program": "our DFT code", "energy_above_hull_meV_per_atom": 25, "magnetic_order": "ferromagnetic", "kind_of_order_is_decided_in_this_method": false}, "notes_on_the_results": {"notes": ["The remaining notes are on the crystal's structure and ground state.", "The magnetic order is undecided, since the lowest states are too close to rank with confidence.", "The ground state's Fermi level lies about 0.3 eV below a gap of about 0.5 eV, with 1 hole between them for every 12 atoms.", "The crystal comes out as a metal with its U, which suits insulators: a U favours moments, and an order of charges or orbitals that would open a gap can be missed."]}, "run_times": {"this_property": ["Our DFT code, r²SCAN+U+rVV10 single point with Bader charges (12 atoms, 484 k-points, spin-polarised): 61 s on 16 vCPUs (Intel Xeon)."]}}